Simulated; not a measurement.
{"material": "Pt₃Pb on AlP(001)", "family": "metallic compounds on III–V and II–VI semiconductors", "design": {"semiconductor": "AlP", "face": "(001)", "contact": "Pt3Pb"}, "name": "Pt₃Pb on AlP(001)", "semiconductor": "AlP", "semiconductor_face": "(001)", "contact": "Pt3Pb", "contact_structure": "relaxed from COD 1523554", "contact_space_group": "Pm-3m", "spin": "none, so any magnetic order is left out", "terminating_element": null, "segregated_element": null, "method": "Periodic cells of alternating semiconductor and contact, each with two interfaces and its own orientation of the contact, which takes the strain. The learned potential PET-MAD chose each cell's endings and arrangement. Our DFT code then relaxed all but the semiconductor's middle in r²SCAN (PAW, 480 eV). A barrier joins r²SCAN's Fermi level to the bulk's HSE06 band edges through the electrostatic potential in that middle, with spin–orbit coupling in the valence edge. It and the interface energy are means of the cell's two interfaces. The interface energy is against the bulk semiconductor and the strained contact, whose strain energy is the learned potential's, at the chemical potentials given, which are in the middle of any range that is left free, and against the pure element for any added atoms. That with no reservoir has each cell at the potentials that favour it least, of those that the two crystals allow. A relaxation has settled once its forces are under 0.12 eV/Å and the next step promises under 0.03 eV, or once they are under 0.35 eV/Å and two steps have gained under 0.03 eV.", "check_against_measurements": {"summary": "This method failed its comparison with measurements on such contacts. Against 47 published barriers of cleanly laid contacts on III–V crystals, nearly all pure metals and two on an antimony-covered face, it was 0.30 eV off (root mean square), and 0.19 eV too low on average. The difference between two contacts on one crystal was 0.22 eV off, which is worse than the 0.17 eV of predicting none, though the difference between two semiconductors under one metal did beat that. These compounds, the ordered alloys and interface energies are unchecked. So these values are this method's, and aren't known to be a real contact's.", "properties": {}}, "notes": ["every interface is clean and at 0 K; the search lets the outer 3 to 4 Å of each crystal mix, which for a reactive metal can take up most or all of the contact, as that may be only 11 Å thick", "the search is short and can miss the lowest arrangement, and the barriers have no image lowering or band bending", "the k-mesh is shifted to leave out the zone's centre, so states at a band's very edge aren't sampled; a negative barrier means that the Fermi level lies in the band, and its size is rough", "VASP supplied the band edges' small steps from the k-mesh to the true extrema, and the spin–orbit shift"], "caution": "Some of these results are doubtful; see the notes after them.", "electron_barrier_eV": 0.74, "hole_barrier_eV": 1.52, "hse06_band_gap_eV": 2.26, "interface_energy_J_per_m2": -0.63, "interface_energy_with_no_reservoir_J_per_m2": -0.33, "values_are": "means over the cells", "cells_without_a_result": 0, "barrier_standard_error_eV": 0.14, "barrier_standard_error_is": "from these cells' scatter", "chemical_potentials_against_the_elements_eV": {"Al": -0.75, "P": -0.75, "Pt": -0.08, "Pb": -0.24}, "cells": [{"contact_face": "(100)", "contact_strains_percent": [-5.5, -5.5], "area_angstrom2": 59.9, "formula": "Al40P39Pb12Pt44", "electron_barrier_eV": 0.86, "hole_barrier_eV": 1.4, "interface_energy_J_per_m2": -1.16, "rough_electron_barriers_at_the_semiconductors_upper_and_lower_faces_from_the_field_in_its_middle_eV": [0.8, 0.92], "k_mesh": [4, 4, 1], "largest_force_eV_per_angstrom": 0.086, "relaxation_settled": true, "thickest_mixed_layer_angstrom": 3.1, "contact_atoms": 56, "contact_atoms_over_3.6_angstrom_from_the_semiconductors": 27, "structure_from_the_learned_potential": {"lattice_angstrom": [[7.738, 0.0, 0.0], [0.0, 7.738, 0.0], [3.349, 2.339, 43.237]], "species": ["Pb", "Pb", "Pb", "Pb", "Pt", "Pt", "Pt", "Pt", "P", "P", "Pt", "Pt", "Al", "Pt", "Al", "Al", "Pt", "Pt", "Pt", "Pt", "P", "Al", "P", "P", "P", "P", "Al", "Al", "Al", "Al", "P", "P", "P", "P", "Al", "Al", "Al", "Al", "P", "P", "P", "P", "Al", "Al", "Al", "Al", "P", "P", "P", "P", "Al", "Al", "Al", "Al", "P", "P", "P", "P", "Al", "Al", "Al", "Al", "P", "P", "P", "P", "Al", "Al", "Al", "Al", "P", "P", "P", "P", "Al", "Al", "Al", "Al", "P", "P", "P", "P", "Al", "Al", "Al", "Al", "P", "P", "P", "P", "Pt", "Pt", "Pt", "Pt", "Pt", "Al", "Al", "Al", "Al", "Pt", "Pt", "Pt", "Pt", "Pt", "Pt", "Pt", "Pt", "Pb", "Pb", "Pb", "Pb", "Pt", "Pt", "Pt", "Pt", "Pt", "Pt", "Pt", "Pt", "Pt", "Pt", "Pt", "Pt", "Pb", "Pb", "Pb", "Pb", "Pt", "Pt", "Pt", "Pt", "Pt", "Pt", "Pt", "Pt"], "cartesian_positions_angstrom": [[4.544, 1.281, -17.011], [0.415, 1.376, -16.899], [4.17, 5.488, -16.921], [0.639, 5.523, -16.824], [6.331, 3.566, -16.45], [6.105, 7.082, -15.668], [3.81, 3.216, -15.195], [1.095, 7.338, -14.576], [2.506, 1.4, -14.529], [6.876, 3.683, -14.24], [1.517, 3.259, -13.735], [5.069, 5.18, -13.724], [2.565, 5.487, -13.54], [3.978, 7.67, -13.529], [6.472, 7.535, -13.264], [4.704, 2.335, -13.026], [0.05, 5.391, -12.86], [7.075, 2.103, -12.602], [3.521, 3.962, -11.572], [0.716, 7.697, -11.531], [3.148, 0.039, -11.356], [1.084, 3.759, -11.229], [0.101, 5.788, -10.32], [3.794, 1.962, -10.307], [0.091, 1.813, -10.246], [3.826, 5.913, -10.274], [5.848, 5.844, -9.01], [5.812, 1.897, -8.974], [1.958, 5.821, -8.837], [1.968, 1.918, -8.788], [5.79, 3.878, -7.632], [5.809, 7.731, -7.559], [1.94, 3.88, -7.485], [1.929, 7.729, -7.454], [3.893, 3.872, -6.162], [3.889, -0.005, -6.146], [-0.028, 3.87, -6.171], [-0.02, 0.002, -6.142], [3.869, 5.804, -4.788], [3.869, 1.935, -4.788], [0.0, 5.804, -4.788], [0.0, 1.935, -4.788], [5.804, 1.935, -3.42], [5.804, 5.804, -3.42], [1.935, 1.935, -3.42], [1.935, 5.804, -3.42], [5.804, 3.869, -2.052], [5.804, 0.0, -2.052], [1.935, 3.869, -2.052], [1.935, 0.0, -2.052], [0.0, 0.0, -0.684], [0.0, 3.869, -0.684], [3.869, 0.0, -0.684], [3.869, 3.869, -0.684], [0.0, 1.935, 0.684], [0.0, 5.804, 0.684], [3.869, 1.935, 0.684], [3.869, 5.804, 0.684], [1.935, 5.804, 2.052], [1.935, 1.935, 2.052], [5.804, 5.804, 2.052], [5.804, 1.935, 2.052], [1.935, 0.0, 3.42], [1.935, 3.869, 3.42], [5.804, 0.0, 3.42], [5.804, 3.869, 3.42], [3.869, 3.869, 4.788], [3.869, 0.0, 4.788], [7.738, 3.869, 4.788], [7.738, 0.0, 4.788], [3.87, 5.812, 6.157], [3.87, 1.926, 6.162], [7.737, 5.813, 6.162], [7.737, 1.925, 6.167], [5.8, 5.825, 7.526], [1.938, 5.825, 7.524], [5.799, 1.911, 7.533], [1.939, 1.912, 7.532], [5.776, 3.872, 8.858], [1.963, 3.872, 8.858], [5.778, 7.732, 8.958], [1.958, 7.732, 8.956], [0.0, 3.87, 10.128], [7.738, 7.737, 10.253], [3.87, 3.877, 10.271], [3.867, 7.732, 10.408], [3.872, 1.986, 11.662], [3.869, 5.75, 11.704], [0.001, 2.095, 11.705], [7.736, 5.608, 11.742], [0.002, 7.722, 12.737], [5.775, 2.171, 13.082], [1.965, 2.173, 13.081], [1.965, 5.579, 13.133], [5.77, 5.579, 13.133], [3.867, 3.862, 13.72], [0.006, 3.859, 13.758], [5.768, 7.716, 14.551], [1.975, 7.718, 14.55], [3.87, 1.561, 15.03], [0.002, 1.597, 15.06], [3.87, 6.097, 15.15], [0.003, 6.082, 15.156], [5.795, 3.842, 15.426], [1.946, 3.842, 15.438], [1.928, 5.875, 17.347], [5.811, 5.865, 17.344], [-0.021, 3.628, 17.428], [3.89, 3.641, 17.44], [0.014, 0.227, 17.425], [3.853, 0.23, 17.422], [0.001, 5.821, 19.446], [-0.011, 1.951, 19.632], [3.87, 5.818, 19.434], [3.88, 1.954, 19.625], [1.93, 3.847, 19.491], [1.936, 7.78, 19.498], [5.806, 3.883, 19.629], [5.802, 7.776, 19.42], [1.935, 5.761, 21.45], [1.934, 1.956, 21.561], [5.806, 5.955, 21.491], [5.803, 1.793, 21.572], [-0.09, 3.919, 22.116], [0.096, 7.713, 22.206], [3.962, 3.924, 22.112], [3.763, 7.714, 22.196], [0.544, 5.824, 24.284], [-0.645, 1.947, 24.17], [3.26, 5.83, 24.274], [4.396, 1.946, 24.191], [1.938, 3.337, 24.071], [1.902, 8.385, 24.412], [5.765, 4.458, 24.335], [5.746, 7.161, 24.227]]}, "structure_relaxed_in_r2scan": {"lattice_angstrom": [[7.738, 0.0, 0.0], [0.0, 7.738, 0.0], [3.394, 2.379, 43.307]], "species": ["Pb", "Pb", "Pb", "Pb", "Pt", "Pt", "Pt", "Pt", "P", "P", "Pt", "Pt", "Al", "Pt", "Al", "Al", "Pt", "Pt", "Pt", "Pt", "P", "Al", "P", "P", "P", "P", "Al", "Al", "Al", "Al", "P", "P", "P", "P", "Al", "Al", "Al", "Al", "P", "P", "P", "P", "Al", "Al", "Al", "Al", "P", "P", "P", "P", "Al", "Al", "Al", "Al", "P", "P", "P", "P", "Al", "Al", "Al", "Al", "P", "P", "P", "P", "Al", "Al", "Al", "Al", "P", "P", "P", "P", "Al", "Al", "Al", "Al", "P", "P", "P", "P", "Al", "Al", "Al", "Al", "P", "P", "P", "P", "Pt", "Pt", "Pt", "Pt", "Pt", "Al", "Al", "Al", "Al", "Pt", "Pt", "Pt", "Pt", "Pt", "Pt", "Pt", "Pt", "Pb", "Pb", "Pb", "Pb", "Pt", "Pt", "Pt", "Pt", "Pt", "Pt", "Pt", "Pt", "Pt", "Pt", "Pt", "Pt", "Pb", "Pb", "Pb", "Pb", "Pt", "Pt", "Pt", "Pt", "Pt", "Pt", "Pt", "Pt"], "cartesian_positions_angstrom": [[4.467, 1.221, -17.022], [0.32, 1.307, -16.923], [4.172, 5.445, -16.969], [0.593, 5.478, -16.833], [6.306, 3.519, -16.315], [6.068, 7.039, -15.654], [3.758, 3.203, -15.197], [1.044, 7.369, -14.605], [2.444, 1.404, -14.551], [6.8, 3.696, -14.115], [1.447, 3.285, -13.814], [5.055, 5.185, -13.663], [2.558, 5.489, -13.559], [3.923, 7.695, -13.535], [6.417, 7.463, -13.237], [4.692, 2.384, -13.044], [0.096, 5.442, -12.858], [7.037, 1.988, -12.624], [3.608, 3.94, -11.455], [0.731, 7.721, -11.456], [3.135, 0.04, -11.343], [1.153, 3.741, -11.308], [0.1, 5.733, -10.377], [3.795, 1.927, -10.277], [0.088, 1.906, -10.262], [3.827, 5.949, -10.268], [5.868, 5.835, -9.027], [5.832, 1.935, -8.976], [1.935, 5.81, -8.86], [1.935, 1.899, -8.791], [5.802, 3.893, -7.615], [5.823, 7.74, -7.586], [1.95, 3.872, -7.494], [1.934, 7.71, -7.458], [3.899, 3.874, -6.166], [3.9, -0.006, -6.164], [-0.017, 3.872, -6.176], [-0.019, 0.001, -6.15], [3.869, 5.804, -4.788], [3.869, 1.935, -4.788], [0.0, 5.804, -4.788], [0.0, 1.935, -4.788], [5.804, 1.935, -3.42], [5.804, 5.804, -3.42], [1.935, 1.935, -3.42], [1.935, 5.804, -3.42], [5.804, 3.869, -2.052], [5.804, 0.0, -2.052], [1.935, 3.869, -2.052], [1.935, 0.0, -2.052], [0.0, 0.0, -0.684], [0.0, 3.869, -0.684], [3.869, 0.0, -0.684], [3.869, 3.869, -0.684], [0.0, 1.935, 0.684], [0.0, 5.804, 0.684], [3.869, 1.935, 0.684], [3.869, 5.804, 0.684], [1.935, 5.804, 2.052], [1.935, 1.935, 2.052], [5.804, 5.804, 2.052], [5.804, 1.935, 2.052], [1.935, 0.0, 3.42], [1.935, 3.869, 3.42], [5.804, 0.0, 3.42], [5.804, 3.869, 3.42], [3.869, 3.869, 4.788], [3.869, 0.0, 4.788], [7.738, 3.869, 4.788], [7.738, 0.0, 4.788], [3.869, 5.812, 6.158], [3.869, 1.928, 6.163], [7.737, 5.811, 6.164], [7.738, 1.928, 6.169], [5.8, 5.826, 7.532], [1.937, 5.825, 7.532], [5.799, 1.916, 7.541], [1.938, 1.917, 7.541], [5.779, 3.877, 8.868], [1.954, 3.878, 8.87], [5.781, 7.735, 8.953], [1.956, 7.735, 8.951], [-0.004, 3.882, 10.152], [7.739, 7.739, 10.268], [3.868, 3.89, 10.267], [3.868, 7.74, 10.382], [3.868, 1.995, 11.656], [3.871, 5.77, 11.706], [-0.003, 2.072, 11.659], [7.738, 5.658, 11.712], [-0.004, 7.752, 12.814], [5.769, 2.214, 13.056], [1.963, 2.218, 13.057], [1.974, 5.638, 13.132], [5.765, 5.642, 13.136], [3.861, 3.922, 13.769], [0.006, 3.916, 13.761], [5.75, 7.779, 14.529], [1.984, 7.783, 14.518], [3.865, 1.638, 15.027], [-0.002, 1.664, 15.054], [3.863, 6.145, 15.149], [0.006, 6.122, 15.138], [5.806, 3.881, 15.409], [1.931, 3.881, 15.439], [1.927, 5.828, 17.346], [5.812, 5.838, 17.317], [-0.039, 3.576, 17.459], [3.906, 3.593, 17.443], [0.02, 0.192, 17.404], [3.847, 0.203, 17.412], [-0.015, 5.77, 19.417], [-0.019, 1.88, 19.647], [3.882, 5.773, 19.389], [3.875, 1.891, 19.632], [1.931, 3.788, 19.471], [1.93, 7.734, 19.471], [5.802, 3.83, 19.656], [5.802, 7.729, 19.4], [1.946, 5.724, 21.363], [1.923, 1.936, 21.526], [5.784, 5.935, 21.484], [5.788, 1.735, 21.552], [-0.098, 3.905, 22.09], [0.111, 7.651, 22.225], [3.955, 3.891, 22.113], [3.738, 7.669, 22.214], [0.57, 5.8, 24.407], [-0.659, 1.958, 24.165], [3.263, 5.832, 24.41], [4.421, 1.95, 24.241], [1.928, 3.336, 24.098], [1.921, 8.398, 24.39], [5.762, 4.489, 24.354], [5.756, 7.168, 24.262]]}}, {"contact_face": "(110)", "contact_strains_percent": [0.3, -5.5], "area_angstrom2": 89.8, "formula": "Al61P54Pb16Pt57", "electron_barrier_eV": 0.47, "hole_barrier_eV": 1.79, "interface_energy_J_per_m2": -0.33, "k_mesh": [4, 2, 1], "largest_force_eV_per_angstrom": 0.11, "relaxation_settled": true, "thickest_mixed_layer_angstrom": 2.4, "contact_atoms": 73, "contact_atoms_over_3.6_angstrom_from_the_semiconductors": 37, "structure_from_the_learned_potential": {"lattice_angstrom": [[7.738, 0.0, 0.0], [0.0, 11.608, 0.0], [2.053, -3.023, 39.526]], "species": ["Pt", "Pt", "Pt", "Pt", "Pt", "Pt", "Pt", "Pt", "Pt", "Pt", "Pt", "Pb", "Pb", "Pt", "Pb", "Pb", "Al", "Pt", "Pt", "Pt", "Pt", "Al", "Pt", "Al", "Al", "Al", "Al", "Pt", "Pt", "Pt", "Al", "Pt", "P", "P", "P", "P", "P", "P", "Al", "Al", "Al", "Al", "Al", "Al", "P", "P", "P", "P", "P", "P", "Al", "Al", "Al", "Al", "Al", "Al", "P", "P", "P", "P", "P", "P", "Al", "Al", "Al", "Al", "Al", "Al", "P", "P", "P", "P", "P", "P", "Al", "Al", "Al", "Al", "Al", "Al", "P", "P", "P", "P", "P", "P", "Al", "Al", "Al", "Al", "Al", "Al", "P", "P", "P", "P", "P", "P", "Al", "Al", "Al", "Al", "Al", "Al", "P", "P", "P", "P", "P", "P", "Al", "Al", "Al", "Al", "Al", "Al", "P", "P", "P", "P", "P", "P", "Al", "Al", "Al", "Al", "Al", "Al", "P", "P", "P", "P", "P", "P", "Pt", "Pt", "Pt", "Pt", "Al", "Al", "Al", "Al", "Pt", "Pt", "Pt", "Pt", "Al", "Al", "Pt", "Pt", "Pb", "Pb", "Pb", "Pb", "Pt", "Pt", "Pt", "Pt", "Pt", "Pt", "Pt", "Pt", "Pt", "Pt", "Pb", "Pb", "Pb", "Pb", "Pt", "Pt", "Pt", "Pt", "Pt", "Pt", "Pt", "Pt", "Pt", "Pt", "Pt", "Pt", "Pb", "Pb", "Pb", "Pb", "Pt", "Pt", "Pt", "Pt"], "cartesian_positions_angstrom": [[5.747, 5.371, -16.523], [5.75, 2.369, -16.521], [5.755, 8.195, -16.258], [5.757, 11.154, -16.28], [1.888, 2.426, -16.262], [1.884, 5.305, -16.24], [1.926, 8.137, -16.171], [1.924, 11.204, -16.198], [7.722, 9.676, -14.792], [3.85, 9.678, -14.691], [4.022, 3.871, -14.79], [7.629, 6.612, -14.71], [7.636, 1.142, -14.718], [7.147, 3.876, -14.628], [3.916, 6.631, -14.666], [3.913, 1.114, -14.678], [1.769, 3.878, -13.855], [5.847, 11.104, -13.327], [5.839, 8.256, -13.316], [1.867, 11.198, -13.337], [1.864, 8.159, -13.323], [5.438, 3.866, -12.81], [0.065, 3.872, -11.93], [3.953, 7.844, -11.81], [3.963, 11.508, -11.82], [7.644, 7.759, -11.724], [7.644, 11.599, -11.73], [5.688, 1.672, -11.472], [5.678, 6.069, -11.467], [2.095, 6.172, -11.414], [1.888, 9.687, -11.543], [2.088, 1.556, -11.412], [3.858, 2.726, -10.432], [3.858, 4.999, -10.432], [0.028, 5.601, -10.384], [0.027, 2.152, -10.374], [3.832, 9.677, -10.175], [7.729, 9.677, -10.156], [5.766, 5.744, -8.95], [5.767, 1.998, -8.948], [1.976, 5.787, -8.935], [1.975, 1.952, -8.931], [5.778, 9.676, -8.798], [1.916, 9.672, -8.703], [1.936, 3.872, -7.55], [5.782, 7.687, -7.556], [5.833, 3.873, -7.524], [5.781, 0.055, -7.555], [1.944, 7.678, -7.501], [1.942, 0.059, -7.502], [3.872, 0.015, -6.129], [3.876, 3.87, -6.166], [3.874, 7.724, -6.129], [-0.014, 0.023, -6.146], [0.019, 3.869, -6.151], [-0.014, 7.716, -6.146], [3.869, 1.935, -4.788], [3.869, 5.804, -4.788], [3.869, 9.673, -4.788], [0.0, 1.935, -4.788], [0.0, 5.804, -4.788], [0.0, 9.673, -4.788], [5.804, 9.673, -3.42], [5.804, 1.935, -3.42], [5.804, 5.804, -3.42], [1.935, 9.673, -3.42], [1.935, 1.935, -3.42], [1.935, 5.804, -3.42], [5.804, 11.608, -2.052], [5.804, 3.869, -2.052], [5.804, 7.738, -2.052], [1.935, 11.608, -2.052], [1.935, 3.869, -2.052], [1.935, 7.738, -2.052], [0.0, 7.738, -0.684], [0.0, 0.0, -0.684], [0.0, 3.869, -0.684], [3.869, 7.738, -0.684], [3.869, 0.0, -0.684], [3.869, 3.869, -0.684], [0.0, 9.673, 0.684], [0.0, 1.935, 0.684], [0.0, 5.804, 0.684], [3.869, 9.673, 0.684], [3.869, 1.935, 0.684], [3.869, 5.804, 0.684], [1.935, 5.804, 2.052], [1.935, 9.673, 2.052], [1.935, 1.935, 2.052], [5.804, 5.804, 2.052], [5.804, 9.673, 2.052], [5.804, 1.935, 2.052], [1.935, 7.738, 3.42], [1.935, 11.608, 3.42], [1.935, 3.869, 3.42], [5.804, 7.738, 3.42], [5.804, 11.608, 3.42], [5.804, 3.869, 3.42], [3.869, 3.869, 4.788], [3.869, 7.738, 4.788], [3.869, 0.0, 4.788], [7.738, 3.869, 4.788], [7.738, 7.738, 4.788], [7.738, 0.0, 4.788], [3.877, 5.797, 6.152], [3.855, 9.679, 6.196], [3.876, 1.934, 6.156], [7.746, 5.797, 6.152], [7.724, 9.679, 6.197], [7.745, 1.934, 6.156], [5.813, 5.793, 7.496], [1.944, 5.793, 7.496], [5.812, 1.938, 7.503], [1.943, 1.938, 7.502], [5.787, 9.684, 7.573], [1.918, 9.684, 7.572], [1.912, 7.695, 8.897], [5.782, 7.695, 8.898], [5.816, 3.857, 8.89], [1.948, 3.857, 8.889], [1.895, 0.06, 8.941], [5.764, 0.06, 8.941], [7.703, 7.571, 10.234], [3.833, 7.57, 10.234], [0.014, 3.879, 10.229], [3.882, 3.879, 10.23], [7.682, 0.103, 10.293], [3.812, 0.102, 10.294], [0.518, 9.644, 11.398], [4.386, 9.642, 11.397], [0.057, 5.658, 11.752], [3.924, 5.657, 11.753], [3.876, 2.095, 11.856], [0.006, 2.096, 11.856], [7.725, 7.798, 12.778], [3.855, 7.797, 12.778], [3.903, 11.474, 12.802], [0.034, 11.475, 12.801], [5.839, 3.086, 13.06], [1.968, 3.086, 13.058], [6.014, 9.626, 13.106], [2.145, 9.625, 13.107], [5.858, 5.536, 13.136], [1.988, 5.535, 13.139], [3.922, 2.164, 14.371], [0.053, 2.162, 14.376], [3.93, 4.859, 14.638], [0.057, 4.857, 14.638], [4.061, 9.634, 14.821], [0.191, 9.636, 14.821], [5.894, 7.369, 15.396], [2.022, 7.37, 15.402], [5.885, 0.292, 15.439], [2.014, 0.293, 15.437], [1.995, 3.754, 15.66], [5.863, 3.749, 15.664], [3.94, 5.313, 17.081], [0.066, 5.313, 17.08], [3.94, 2.199, 17.145], [0.078, 2.202, 17.153], [0.074, 8.07, 17.247], [3.954, 8.066, 17.244], [3.943, 11.041, 17.264], [0.079, 11.04, 17.267], [5.882, 3.774, 18.588], [5.883, 9.541, 18.634], [2.01, 3.781, 18.581], [2.015, 9.531, 18.621], [5.887, 6.586, 18.695], [5.881, 0.886, 18.712], [2.009, 6.589, 18.691], [2.019, 0.885, 18.717], [0.086, 5.219, 20.248], [0.092, 10.984, 20.149], [3.947, 5.217, 20.233], [3.935, 10.986, 20.181], [0.091, 2.368, 20.117], [0.086, 8.068, 20.199], [3.938, 2.367, 20.141], [3.947, 8.071, 20.186], [5.837, 0.861, 21.639], [5.859, 6.654, 21.801], [2.051, 0.86, 21.697], [2.047, 6.654, 21.801], [5.854, 3.789, 21.691], [5.859, 9.516, 21.667], [2.052, 3.788, 21.716], [2.046, 9.515, 21.692]]}, "structure_relaxed_in_r2scan": {"lattice_angstrom": [[7.738, 0.0, 0.0], [0.0, 11.608, 0.0], [2.042, -3.028, 39.576]], "species": ["Pt", "Pt", "Pt", "Pt", "Pt", "Pt", "Pt", "Pt", "Pt", "Pt", "Pt", "Pb", "Pb", "Pt", "Pb", "Pb", "Al", "Pt", "Pt", "Pt", "Pt", "Al", "Pt", "Al", "Al", "Al", "Al", "Pt", "Pt", "Pt", "Al", "Pt", "P", "P", "P", "P", "P", "P", "Al", "Al", "Al", "Al", "Al", "Al", "P", "P", "P", "P", "P", "P", "Al", "Al", "Al", "Al", "Al", "Al", "P", "P", "P", "P", "P", "P", "Al", "Al", "Al", "Al", "Al", "Al", "P", "P", "P", "P", "P", "P", "Al", "Al", "Al", "Al", "Al", "Al", "P", "P", "P", "P", "P", "P", "Al", "Al", "Al", "Al", "Al", "Al", "P", "P", "P", "P", "P", "P", "Al", "Al", "Al", "Al", "Al", "Al", "P", "P", "P", "P", "P", "P", "Al", "Al", "Al", "Al", "Al", "Al", "P", "P", "P", "P", "P", "P", "Al", "Al", "Al", "Al", "Al", "Al", "P", "P", "P", "P", "P", "P", "Pt", "Pt", "Pt", "Pt", "Al", "Al", "Al", "Al", "Pt", "Pt", "Pt", "Pt", "Al", "Al", "Pt", "Pt", "Pb", "Pb", "Pb", "Pb", "Pt", "Pt", "Pt", "Pt", "Pt", "Pt", "Pt", "Pt", "Pt", "Pt", "Pb", "Pb", "Pb", "Pb", "Pt", "Pt", "Pt", "Pt", "Pt", "Pt", "Pt", "Pt", "Pt", "Pt", "Pt", "Pt", "Pb", "Pb", "Pb", "Pb", "Pt", "Pt", "Pt", "Pt"], "cartesian_positions_angstrom": [[5.739, 5.339, -16.53], [5.737, 2.4, -16.544], [5.762, 8.162, -16.272], [5.762, 11.18, -16.317], [1.91, 2.446, -16.334], [1.895, 5.285, -16.289], [1.935, 8.078, -16.181], [1.933, 11.27, -16.216], [7.72, 9.677, -14.826], [3.847, 9.675, -14.796], [3.972, 3.866, -14.741], [7.629, 6.589, -14.729], [7.635, 1.16, -14.765], [7.143, 3.872, -14.636], [3.924, 6.607, -14.672], [3.925, 1.131, -14.701], [1.742, 3.875, -13.843], [5.822, 11.085, -13.345], [5.822, 8.28, -13.32], [1.885, 11.16, -13.382], [1.882, 8.198, -13.361], [5.458, 3.868, -12.825], [0.078, 3.872, -11.922], [3.94, 7.784, -11.802], [3.947, 11.572, -11.818], [7.659, 7.745, -11.755], [7.655, 11.613, -11.773], [5.727, 1.659, -11.468], [5.721, 6.084, -11.466], [2.05, 6.194, -11.406], [1.908, 9.691, -11.553], [2.046, 1.536, -11.406], [3.854, 2.719, -10.464], [3.854, 5.013, -10.464], [0.016, 5.565, -10.32], [0.018, 2.184, -10.318], [3.857, 9.68, -10.198], [7.733, 9.68, -10.174], [5.742, 5.741, -8.967], [5.742, 2.0, -8.967], [1.987, 5.788, -8.95], [1.988, 1.951, -8.95], [5.786, 9.677, -8.797], [1.932, 9.675, -8.717], [1.939, 3.87, -7.551], [5.779, 7.685, -7.554], [5.812, 3.871, -7.524], [5.779, 0.058, -7.553], [1.95, 7.68, -7.502], [1.95, 0.06, -7.501], [3.876, 0.009, -6.139], [3.869, 3.869, -6.175], [3.877, 7.73, -6.14], [-0.014, 0.021, -6.163], [0.011, 3.869, -6.176], [-0.014, 7.718, -6.164], [3.869, 1.935, -4.788], [3.869, 5.804, -4.788], [3.869, 9.673, -4.788], [0.0, 1.935, -4.788], [0.0, 5.804, -4.788], [0.0, 9.673, -4.788], [5.804, 9.673, -3.42], [5.804, 1.935, -3.42], [5.804, 5.804, -3.42], [1.935, 9.673, -3.42], [1.935, 1.935, -3.42], [1.935, 5.804, -3.42], [5.804, 11.608, -2.052], [5.804, 3.869, -2.052], [5.804, 7.738, -2.052], [1.935, 11.608, -2.052], [1.935, 3.869, -2.052], [1.935, 7.738, -2.052], [0.0, 7.738, -0.684], [0.0, 0.0, -0.684], [0.0, 3.869, -0.684], [3.869, 7.738, -0.684], [3.869, 0.0, -0.684], [3.869, 3.869, -0.684], [0.0, 9.673, 0.684], [0.0, 1.935, 0.684], [0.0, 5.804, 0.684], [3.869, 9.673, 0.684], [3.869, 1.935, 0.684], [3.869, 5.804, 0.684], [1.935, 5.804, 2.052], [1.935, 9.673, 2.052], [1.935, 1.935, 2.052], [5.804, 5.804, 2.052], [5.804, 9.673, 2.052], [5.804, 1.935, 2.052], [1.935, 7.738, 3.42], [1.935, 11.608, 3.42], [1.935, 3.869, 3.42], [5.804, 7.738, 3.42], [5.804, 11.608, 3.42], [5.804, 3.869, 3.42], [3.869, 3.869, 4.788], [3.869, 7.738, 4.788], [3.869, 0.0, 4.788], [7.738, 3.869, 4.788], [7.738, 7.738, 4.788], [7.738, 0.0, 4.788], [3.878, 5.794, 6.151], [3.855, 9.68, 6.179], [3.876, 1.938, 6.154], [7.747, 5.794, 6.151], [7.724, 9.68, 6.178], [7.745, 1.938, 6.154], [5.814, 5.776, 7.523], [1.945, 5.776, 7.523], [5.812, 1.948, 7.526], [1.943, 1.947, 7.526], [5.787, 9.685, 7.57], [1.918, 9.685, 7.57], [1.907, 7.7, 8.88], [5.776, 7.7, 8.88], [5.818, 3.854, 8.926], [1.949, 3.854, 8.926], [1.887, 0.052, 8.93], [5.757, 0.052, 8.93], [7.694, 7.576, 10.23], [3.825, 7.575, 10.23], [0.015, 3.858, 10.298], [3.884, 3.857, 10.299], [7.673, 0.095, 10.299], [3.804, 0.093, 10.298], [0.625, 9.629, 11.341], [4.496, 9.628, 11.339], [0.056, 5.691, 11.73], [3.926, 5.691, 11.732], [3.864, 2.068, 11.879], [-0.005, 2.07, 11.884], [7.687, 7.842, 12.75], [3.816, 7.841, 12.749], [3.917, 11.452, 12.765], [0.048, 11.454, 12.767], [5.836, 3.096, 13.058], [1.964, 3.096, 13.056], [5.998, 9.659, 13.134], [2.128, 9.66, 13.135], [5.861, 5.549, 13.152], [1.99, 5.548, 13.15], [3.923, 2.14, 14.354], [0.056, 2.139, 14.368], [3.931, 4.85, 14.612], [0.063, 4.851, 14.614], [4.051, 9.648, 14.825], [0.185, 9.65, 14.828], [5.896, 7.42, 15.356], [2.025, 7.418, 15.356], [5.883, 0.272, 15.428], [2.013, 0.276, 15.439], [1.997, 3.768, 15.636], [5.865, 3.767, 15.636], [3.94, 5.312, 17.046], [0.065, 5.313, 17.047], [3.953, 2.188, 17.112], [0.073, 2.19, 17.126], [0.076, 8.032, 17.204], [3.944, 8.024, 17.201], [3.944, 11.051, 17.247], [0.061, 11.047, 17.254], [5.882, 3.791, 18.562], [5.878, 9.51, 18.61], [2.011, 3.783, 18.547], [2.015, 9.523, 18.593], [5.894, 6.579, 18.72], [5.882, 0.89, 18.746], [2.004, 6.574, 18.705], [2.018, 0.885, 18.746], [0.107, 5.207, 20.298], [0.092, 10.971, 20.147], [3.934, 5.205, 20.268], [3.941, 10.972, 20.172], [0.091, 2.41, 20.108], [0.109, 8.055, 20.214], [3.941, 2.412, 20.122], [3.927, 8.051, 20.197], [5.835, 0.864, 21.63], [5.853, 6.648, 21.795], [2.047, 0.862, 21.675], [2.055, 6.649, 21.837], [5.86, 3.783, 21.697], [5.867, 9.502, 21.634], [2.045, 3.765, 21.746], [2.038, 9.525, 21.69]]}}, {"contact_face": "(100)", "contact_strains_percent": [5.7, 5.7], "area_angstrom2": 74.9, "formula": "Al42P41Pb12Pt46", "electron_barrier_eV": 0.89, "hole_barrier_eV": 1.37, "interface_energy_J_per_m2": -0.39, "rough_electron_barriers_at_the_semiconductors_upper_and_lower_faces_from_the_field_in_its_middle_eV": [0.8, 0.98], "depth_of_the_deepest_atom_whose_bonding_differs_from_the_bulks_angstrom": 4.0, "k_mesh": [4, 4, 1], "largest_force_eV_per_angstrom": 0.05, "relaxation_settled": true, "thickest_mixed_layer_angstrom": 3.4, "contact_atoms": 58, "contact_atoms_over_3.6_angstrom_from_the_semiconductors": 26, "structure_from_the_learned_potential": {"lattice_angstrom": [[3.869, 7.738, 0.0], [-7.738, 3.869, 0.0], [-3.641, -2.727, 36.013]], "species": ["Pt", "Pt", "Pt", "Pb", "Pb", "Pt", "Pb", "Pb", "P", "P", "Pt", "P", "Pt", "Pt", "Pt", "Pt", "Pt", "Pt", "Al", "Pt", "Pt", "Al", "Al", "Al", "Al", "Al", "P", "P", "P", "P", "P", "Al", "Al", "Al", "Al", "Al", "P", "P", "P", "P", "P", "Al", "Al", "Al", "Al", "Al", "P", "P", "P", "P", "P", "Al", "Al", "Al", "Al", "Al", "P", "P", "P", "P", "P", "Al", "Al", "Al", "Al", "Al", "P", "P", "P", "P", "P", "Al", "Al", "Al", "Al", "Al", "P", "P", "P", "P", "P", "Al", "Al", "Al", "Al", "Al", "P", "P", "P", "P", "P", "Pt", "Al", "Pt", "Al", "Al", "Al", "Pt", "P", "Pt", "Pt", "Pt", "Pt", "Pt", "Al", "Al", "P", "Pt", "P", "Pb", "Pb", "Pb", "Pb", "Pt", "Pt", "Pt", "Pt", "Pt", "Pt", "Pt", "Pt", "Pt", "Pt", "Pt", "Pt", "Pt", "Pb", "Pt", "Pb", "Pt", "Pb", "Pt", "Pb", "Pt", "Pt", "Pt", "Pt", "Pt", "Pt", "Pt", "Pt"], "cartesian_positions_angstrom": [[-3.556, 11.114, -13.891], [-5.492, 7.102, -13.569], [0.212, 8.824, -13.465], [0.982, 5.861, -13.377], [-4.492, 3.98, -13.591], [-1.76, 4.799, -13.844], [-2.519, 7.745, -13.283], [-0.769, 2.163, -13.302], [-3.715, 10.383, -11.713], [-4.876, 6.454, -11.448], [-6.555, 4.84, -11.227], [0.094, 8.305, -11.225], [-1.48, 9.993, -11.156], [2.459, 4.828, -11.082], [-2.702, 5.494, -11.356], [-2.644, 2.576, -10.962], [-0.065, 6.084, -10.653], [-0.035, 3.387, -10.514], [-4.322, 4.206, -9.982], [3.018, 7.327, -9.754], [-4.085, 6.722, -9.192], [-6.438, 5.788, -8.94], [1.5, 5.623, -8.873], [-2.619, 9.836, -9.014], [-1.771, 5.725, -8.973], [-1.547, 2.08, -8.922], [-5.824, 3.883, -7.541], [-2.054, 7.834, -7.696], [-5.769, 7.674, -7.488], [1.958, 7.782, -7.566], [-1.911, 3.9, -7.442], [-0.067, 7.76, -6.244], [-3.877, 3.877, -6.141], [-3.828, 7.731, -6.133], [-0.025, -0.004, -6.131], [-0.007, 3.853, -6.099], [0.0, 9.673, -4.788], [-3.869, 5.804, -4.788], [-3.869, 9.673, -4.788], [0.0, 1.935, -4.788], [0.0, 5.804, -4.788], [1.935, 5.804, -3.42], [-1.935, 1.935, -3.42], [-1.935, 5.804, -3.42], [-1.935, 9.673, -3.42], [-5.804, 5.804, -3.42], [1.935, 7.738, -2.052], [-1.935, 3.869, -2.052], [-1.935, 7.738, -2.052], [-5.804, 3.869, -2.052], [1.935, 3.869, -2.052], [-3.869, 7.738, -0.684], [0.0, 0.0, -0.684], [0.0, 3.869, -0.684], [0.0, 7.738, -0.684], [-3.869, 3.869, -0.684], [-3.869, 9.673, 0.684], [0.0, 1.935, 0.684], [0.0, 5.804, 0.684], [-3.869, 1.935, 0.684], [-3.869, 5.804, 0.684], [-1.935, 5.804, 2.052], [-1.935, 9.673, 2.052], [-5.804, 5.804, 2.052], [1.935, 5.804, 2.052], [-1.935, 1.935, 2.052], [-1.935, 7.738, 3.42], [-5.804, 3.869, 3.42], [1.935, 3.869, 3.42], [1.935, 7.738, 3.42], [-1.935, 3.869, 3.42], [0.0, 3.869, 4.788], [0.0, 7.738, 4.788], [-3.869, 3.869, 4.788], [-3.869, 7.738, 4.788], [0.0, 0.0, 4.788], [-0.012, 5.812, 6.161], [-3.871, 1.922, 6.192], [-3.932, 5.816, 6.156], [-3.846, 9.664, 6.143], [0.047, 1.931, 6.186], [1.967, 6.032, 7.434], [-2.004, 5.82, 7.484], [-1.896, 1.929, 7.512], [-1.953, 9.614, 7.577], [-5.794, 5.653, 7.645], [-1.995, 3.904, 8.833], [-2.011, 7.677, 8.919], [-5.749, 3.717, 9.042], [2.202, 7.887, 9.054], [-6.064, 7.121, 9.524], [1.805, 5.636, 9.783], [0.022, 7.68, 10.184], [0.244, 0.578, 10.485], [-0.309, 4.467, 10.343], [-3.87, 7.974, 10.474], [-3.74, 3.549, 10.361], [-5.287, 5.94, 11.391], [-1.253, 1.716, 11.877], [0.241, 9.326, 11.955], [-2.117, 8.115, 12.297], [-4.395, 9.919, 12.137], [0.382, 6.397, 12.294], [-0.783, 3.808, 12.605], [1.663, 4.155, 12.58], [-2.046, 10.761, 12.183], [-3.538, 6.435, 12.864], [-3.718, 4.171, 12.788], [2.16, 7.793, 13.262], [-6.39, 5.275, 14.646], [-0.726, 7.087, 14.747], [-4.216, 9.152, 14.833], [-2.287, 3.088, 14.917], [0.677, 4.426, 14.86], [-3.611, 6.034, 15.113], [-1.325, 10.089, 14.552], [2.501, 8.202, 15.499], [-4.271, 3.903, 16.752], [-1.464, 5.213, 16.793], [-0.226, 2.678, 16.832], [-5.313, 7.378, 16.834], [-2.498, 7.988, 16.816], [0.178, 8.857, 16.775], [1.297, 6.168, 16.869], [-3.053, 10.851, 16.698], [-3.528, 5.981, 18.562], [-2.357, 3.153, 18.632], [0.546, 4.373, 18.958], [-6.264, 5.175, 18.523], [-1.5, 9.876, 18.812], [-0.511, 7.023, 18.818], [2.54, 8.203, 18.4], [-4.334, 9.146, 18.735], [-4.426, 4.152, 20.542], [-1.71, 4.997, 20.656], [-0.404, 2.357, 20.646], [-5.343, 6.895, 20.583], [-2.564, 7.739, 20.473], [0.6, 9.064, 20.51], [1.668, 6.484, 20.558], [-3.36, 11.206, 20.528]]}, "structure_relaxed_in_r2scan": {"lattice_angstrom": [[3.869, 7.738, 0.0], [-7.738, 3.869, 0.0], [-3.785, -2.784, 36.089]], "species": ["Pt", "Pt", "Pt", "Pb", "Pb", "Pt", "Pb", "Pb", "P", "P", "Pt", "P", "Pt", "Pt", "Pt", "Pt", "Pt", "Pt", "Al", "Pt", "Pt", "Al", "Al", "Al", "Al", "Al", "P", "P", "P", "P", "P", "Al", "Al", "Al", "Al", "Al", "P", "P", "P", "P", "P", "Al", "Al", "Al", "Al", "Al", "P", "P", "P", "P", "P", "Al", "Al", "Al", "Al", "Al", "P", "P", "P", "P", "P", "Al", "Al", "Al", "Al", "Al", "P", "P", "P", "P", "P", "Al", "Al", "Al", "Al", "Al", "P", "P", "P", "P", "P", "Al", "Al", "Al", "Al", "Al", "P", "P", "P", "P", "P", "Pt", "Al", "Pt", "Al", "Al", "Al", "Pt", "P", "Pt", "Pt", "Pt", "Pt", "Pt", "Al", "Al", "P", "Pt", "P", "Pb", "Pb", "Pb", "Pb", "Pt", "Pt", "Pt", "Pt", "Pt", "Pt", "Pt", "Pt", "Pt", "Pt", "Pt", "Pt", "Pt", "Pb", "Pt", "Pb", "Pt", "Pb", "Pt", "Pb", "Pt", "Pt", "Pt", "Pt", "Pt", "Pt", "Pt", "Pt"], "cartesian_positions_angstrom": [[-3.426, 11.201, -13.841], [-5.365, 7.13, -13.611], [0.404, 8.859, -13.523], [1.126, 5.856, -13.428], [-4.392, 3.916, -13.691], [-1.574, 4.708, -14.232], [-2.413, 7.798, -13.363], [-0.678, 2.165, -13.283], [-3.633, 10.392, -11.701], [-4.772, 6.356, -11.524], [-6.501, 4.86, -11.028], [0.116, 8.36, -11.302], [-1.432, 10.027, -11.121], [2.632, 4.737, -11.144], [-2.621, 5.303, -11.833], [-2.552, 2.582, -10.947], [0.004, 6.156, -10.769], [0.121, 3.435, -10.432], [-4.24, 4.219, -10.047], [3.032, 7.207, -9.76], [-3.466, 6.636, -9.534], [-5.936, 6.083, -8.892], [1.524, 5.422, -8.993], [-2.578, 9.897, -8.954], [-1.636, 4.958, -9.421], [-1.446, 1.928, -8.933], [-5.78, 3.993, -7.557], [-2.196, 7.824, -7.774], [-5.895, 7.772, -7.294], [1.948, 7.7, -7.596], [-1.914, 3.746, -7.435], [-0.133, 7.729, -6.333], [-3.886, 3.864, -6.143], [-3.864, 7.753, -6.138], [-0.026, 0.006, -6.16], [-0.078, 3.87, -6.044], [0.0, 9.673, -4.788], [-3.869, 5.804, -4.788], [-3.869, 9.673, -4.788], [0.0, 1.935, -4.788], [0.0, 5.804, -4.788], [1.935, 5.804, -3.42], [-1.935, 1.935, -3.42], [-1.935, 5.804, -3.42], [-1.935, 9.673, -3.42], [-5.804, 5.804, -3.42], [1.935, 7.738, -2.052], [-1.935, 3.869, -2.052], [-1.935, 7.738, -2.052], [-5.804, 3.869, -2.052], [1.935, 3.869, -2.052], [-3.869, 7.738, -0.684], [0.0, 0.0, -0.684], [0.0, 3.869, -0.684], [0.0, 7.738, -0.684], [-3.869, 3.869, -0.684], [-3.869, 9.673, 0.684], [0.0, 1.935, 0.684], [0.0, 5.804, 0.684], [-3.869, 1.935, 0.684], [-3.869, 5.804, 0.684], [-1.935, 5.804, 2.052], [-1.935, 9.673, 2.052], [-5.804, 5.804, 2.052], [1.935, 5.804, 2.052], [-1.935, 1.935, 2.052], [-1.935, 7.738, 3.42], [-5.804, 3.869, 3.42], [1.935, 3.869, 3.42], [1.935, 7.738, 3.42], [-1.935, 3.869, 3.42], [0.0, 3.869, 4.788], [0.0, 7.738, 4.788], [-3.869, 3.869, 4.788], [-3.869, 7.738, 4.788], [0.0, 0.0, 4.788], [-0.007, 5.809, 6.164], [-3.868, 1.931, 6.176], [-3.917, 5.812, 6.156], [-3.837, 9.663, 6.143], [0.038, 1.936, 6.18], [1.975, 6.04, 7.43], [-1.989, 5.824, 7.496], [-1.909, 1.96, 7.513], [-1.937, 9.626, 7.566], [-5.795, 5.666, 7.618], [-1.969, 3.919, 8.865], [-1.985, 7.695, 8.907], [-5.742, 3.739, 9.008], [2.172, 7.877, 8.993], [-5.972, 7.149, 9.491], [1.804, 5.626, 9.793], [0.03, 7.704, 10.191], [0.2, 0.525, 10.425], [-0.278, 4.432, 10.39], [-3.82, 7.955, 10.475], [-3.762, 3.579, 10.343], [-5.362, 5.946, 11.415], [-1.311, 1.674, 11.787], [0.176, 9.397, 11.936], [-2.162, 8.128, 12.362], [-4.371, 9.942, 12.136], [0.345, 6.376, 12.283], [-0.755, 3.688, 12.616], [1.658, 4.175, 12.604], [-2.061, 10.874, 12.206], [-3.627, 6.492, 12.891], [-3.696, 4.243, 12.794], [2.139, 7.772, 13.2], [-6.385, 5.346, 14.714], [-0.744, 7.028, 14.772], [-4.243, 9.156, 14.859], [-2.308, 3.021, 14.895], [0.656, 4.426, 14.872], [-3.612, 6.048, 15.143], [-1.348, 10.024, 14.484], [2.541, 8.18, 15.422], [-4.23, 3.829, 16.721], [-1.509, 5.181, 16.835], [-0.223, 2.683, 16.866], [-5.301, 7.448, 16.89], [-2.49, 7.968, 16.89], [0.198, 8.774, 16.801], [1.225, 6.173, 16.894], [-3.026, 10.85, 16.667], [-3.601, 5.903, 18.543], [-2.338, 3.143, 18.607], [0.575, 4.355, 18.998], [-6.26, 5.158, 18.483], [-1.463, 9.866, 18.826], [-0.521, 6.991, 18.892], [2.566, 8.156, 18.365], [-4.313, 9.212, 18.737], [-4.408, 4.138, 20.572], [-1.694, 4.942, 20.627], [-0.422, 2.391, 20.707], [-5.395, 6.833, 20.59], [-2.682, 7.64, 20.381], [0.745, 9.056, 20.414], [1.702, 6.449, 20.576], [-3.335, 11.284, 20.493]]}}], "notes_on_the_results": {"notes": ["in all of its cells the two crystals have mixed, so the interface isn't abrupt: the barrier there is that of the mixed layer found, and not of the contact's own crystal and face, and the interface energy includes the heat of that reaction, as far as this thin cell and short search let it go", "the search could add or remove atoms at the chemical potentials given, as if from a reservoir, and the interface energy includes what that gained; had the two crystals been their only source, with pure elements left over, the same cells would give −0.33 J/m², or less if those elements reacted in turn"]}, "run_times": ["structure search with the learned potential PET-MAD, 5 runs (135 to 188 atoms): 552 to 938 s each on 16 vCPUs (AMD EPYC, Intel Xeon).", "r²SCAN relaxation in our DFT code, 3 runs (135 to 188 atoms): 209 to 303 s each on 16 vCPUs (AMD EPYC).", "r²SCAN single point in our DFT code (135 atoms): 828 s on 16 vCPUs (AMD EPYC).", "r²SCAN single point in our DFT code, 2 runs (141 to 188 atoms): 167 to 175 s each on 16 vCPUs (AMD EPYC)."]}